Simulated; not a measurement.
{"formula": "SrMg2N2", "space_group": "P-3m1", "property": "point defect", "of": {"defect": "interstitial H"}, "method": {"name": "DD-RSH-CAM supercell at one k-point, with the atoms held where r²SCAN left them after a search in PBEsol, and corrected for its size", "program": "VASP 6.6.1, with our DFT code for the band gap and the permittivities, and pydefect 0.10.1 for the correction", "known_error": "Hydrogen's levels were 0.13 eV from measured ones on average in eight semiconductors."}, "notes": ["Charges from +1 to −1 were calculated, in a supercell of 60 atoms whose images lie 9.6 Å apart. There, at one mean-value k-point, away from Γ, VASP relaxed ten defect structures with PBEsol, and then, with r²SCAN, the best at each charge that the defect held. A relaxation stops, often at its first step in the second functional, once it is predicted to gain under 4 meV more in the first or 8 meV in the second, and that gain is counted. One that runs out of steps may have up to 50 meV left. The size correction (after Kumagai and Oba) uses a static permittivity of 14.4 to 19.1 by axis.", "Only its likeliest places were calculated, so a lower one may have been missed. Only the nearest neighbours are listed, so longer bonds may be left out.", "The remaining notes are on the crystal's structure and ground state.", "The gap in r²SCAN is typically 20 to 30% too narrow, by our tests."], "caution": "Some of these results are doubtful; see the notes after them.", "structure": {"cell": {"a": 3.612, "c": 6.346}, "sites": [["Sr", "1a", 0, 0, 0], ["Mg", "2d", "1/3", "2/3", 0.3694], ["N", "2d", "1/3", "2/3", 0.7195]], "relaxed_in": "r²SCAN", "starting_structure": "a calculated one from the Materials Project"}, "values": {"host_band_gap_eV": 3.33, "stable_charges": null, "transition_levels": [{"charges": "+1/-1", "above_valence_band_eV": null, "below_conduction_band_eV": null}]}, "ground_state": {"method": "r²SCAN", "program": "our DFT code", "energy_above_hull_meV_per_atom": 0, "magnetic_order": "none"}, "notes_on_the_results": {"notes": ["VASP then ran DD-RSH-CAM on two of the defect's structures and on the perfect cell, with the atoms held. Those are the states that were stable in r²SCAN or might become so, and the hybrid hasn't tested any other charge. The valence-band top is the perfect cell's highest level, moved by r²SCAN's step from its k-point to the true top, and the gap of 3.3 eV is DD-RSH-CAM's by our DFT code. DD-RSH-CAM's share of exact exchange falls from 100% at short range to 19% at long range, which is the inverse of the crystal's electronic permittivity, and is half way between at 0.4 Å.", "As the Fermi level rises through the gap, the defect's charge seems to go from +1 to −1. (+1/−1) isn't settled: at a charge of 0, the search for a trapped electron found only one that has at most a quarter of its orbital on any one atom, and whose depth this method can't give. Such a carrier can still be a small polaron that one atom shares with its neighbours. By r²SCAN or r²SCAN+rVV10, with the self-interaction taken out, most that we examined had over two thirds of their orbital on seven atoms. Whatever that state's energy, the charges +1 and −1 cross 2.70 eV above the valence-band top and 0.63 eV below the conduction-band bottom, so the donor level is at least that deep. The charge of −1 may not be stable at all, since the state at a charge of 0 may lie lower.", "Counting from the valence-band top, the study from r²SCAN's energies, in HSE06's gap of 2.9 eV, has (+1/−1) unsettled at 2.25 eV.", "At a charge of +1, it has 1 N at 1.02 Å. At a charge of −1, it has 1 Mg at 1.77 Å and 3 Sr at 2.11 Å."]}, "run_times": {"this_property": ["Our DFT code, r²SCAN DFPT permittivity and Born charges with their ground state (5 atoms, 243 k-points, further k-points of its own for the field's response): 14 s on 4 vCPUs (AMD EPYC).", "Our DFT code, RPA@r²SCAN dielectric matrix at one q-point with its ground state (5 atoms, 9 k-points, 643 empty bands, 150 eV screening cutoff): 5 s on 4 vCPUs (AMD EPYC).", "Our DFT code, DD-RSH-CAM single point (5 atoms, 196 k-points): 11 s on 16 vCPUs (AMD EPYC).", "Our DFT code, DD-RSH-CAM's screened stand-in single point with band energies (5 atoms, 196 k-points, bands at 3 k-points): 21 s on 16 vCPUs (AMD EPYC).", "Our DFT code, r²SCAN single point (5 atoms, 196 k-points): 7 s on 4 vCPUs (Intel Xeon).", "Our DFT code, HSE06 single point with band energies (5 atoms, 196 k-points, bands at 3 k-points): 18 s on 16 vCPUs (AMD EPYC).", "Our DFT code, r²SCAN single point with band energies (5 atoms, 288 k-points, bands at 4 k-points): 7 s on 4 vCPUs (Intel Xeon).", "Our DFT code, r²SCAN DFPT Γ-point phonons, permittivity and Born charges with their ground state (5 atoms, 243 k-points, further k-points of its own for the field's response): 26 s on 4 vCPUs (AMD EPYC).", "pydefect, finite-size charge corrections, 19 runs: 2 to 5 s each on 4 vCPUs (AMD EPYC), summing to 60 s.", "Its runs, timed or not, include those on the perfect crystal, and the semilocal search for the defect's structures."]}}